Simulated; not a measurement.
{"material": "amorphous Ta₀.₈Ti₀.₂O₂.₄ on Si", "family": "amorphous insulators on silicon, germanium and other cubic channels", "design": {"channel": "Si", "host": "Ta", "guest": "Ti", "share": 0.2, "nitrogen": 0}, "what": "one cell of amorphous Ta₀.₈Ti₀.₂O₂.₄", "formula": "Ta24Ti6O72", "method": "Quenched from the melt with the learned potential PET-MAD, which also gave the vibrations, and relaxed with its cell in r²SCAN (our DFT code). The gap with vibrations is from one snapshot, so its difference from the gap at rest is noisy. A gap is at Γ. It passes over one filled level for every 20 anions, and up to as many empty ones that are spread over fewer than ten atoms. The optical permittivity is from r²SCAN in VASP.", "check_against_measurements": {"summary": "This method failed its check, against internal photoemission from one group on 12 channels and photoemission from seven groups on silicon. Between channels, a change in the insulator's conduction edge over the channel's valence edge was 0.68 eV off (root mean square), where 0.5 was allowed and predicting no change gives 0.70. A change of insulator was 0.69 eV off for electrons, against 0.64, and 0.87 for holes, against 0.92. Without silica, both were about twice as far off as predicting no change. Against internal photoemission, the conduction edges of insulators other than silica lay 0.5 eV too low on silicon, on average, and 0.5 eV too high on germanium. Barriers for holes were 0.7 eV too high on average, and Al₂O₃'s and HfO₂'s on silicon 0.9 to 2.3 eV too high. Nine of the alloy channels weren't compared, SiGe among them. The channel's gap, which the barrier for electrons subtracts, is unchecked, as are the density, the permittivity and the bonds.", "properties": {}}, "caveats": ["By our own rule, a cell is partly crystallised if its cations' strongest Bragg peak is over half a perfect crystal's. Glassy ones have 0.15 to 0.4 of it, and some lie between.", "The hybrid's gaps of these glasses can miss those of real films by about 2 eV either way. Silica's is 9.9 eV against a measured 8.9 (Afanas'ev and Stesmans, 2000)."], "quench_ps": 13.8, "partly_crystallised": false, "density_g_cm3": 6.176, "optical_permittivity_zz": 4.06, "gap_ev": {"r2scan": 3.873, "hse06": 4.961, "dielectric_dependent_pbe0": 5.695, "dielectric_dependent_pbe0_with_vibrations": 5.558}, "cations": {"Ta": {"anions_around": 5.5, "median_bond_angstrom": 1.946}, "Ti": {"anions_around": 5.0, "median_bond_angstrom": 1.9}}, "largest_force_left_ev_angstrom": 0.034, "structure_from_learned_potential": {"lattice_angstrom": [[11.604, 0.0, 0.0], [0.0, 11.604, 0.0], [0.0, 0.0, 11.604]], "sites_fractional": [["O", 0.9649, 0.7596, 0.1522], ["O", 0.5022, 0.6855, 0.9157], ["O", 0.0191, 0.1633, 0.377], ["O", 0.6578, 0.5356, 0.8123], ["Ti", 0.6483, 0.0908, 0.5056], ["O", 0.7045, 0.4354, 0.0218], ["O", 0.9591, 0.4291, 0.9406], ["O", 0.5173, 0.5651, 0.1398], ["O", 0.9, 0.5826, 0.7604], ["Ti", 0.4122, 0.4112, 0.1212], ["Ta", 0.484, 0.2721, 0.6709], ["Ta", 0.8969, 0.8848, 0.5604], ["O", 0.2008, 0.8058, 0.1933], ["O", 0.2685, 0.7177, 0.0109], ["Ta", 0.7509, 0.7077, 0.4153], ["O", 0.5018, 0.8004, 0.1408], ["O", 0.7513, 0.9256, 0.0953], ["Ta", 0.4618, 0.8187, 0.5314], ["O", 0.5365, 0.374, 0.5519], ["O", 0.5234, 0.9879, 0.5046], ["O", 0.7962, 0.7332, 0.5805], ["O", 0.8875, 0.813, 0.9465], ["O", 0.5552, 0.1633, 0.3875], ["O", 0.1222, 0.2039, 0.5957], ["Ta", 0.8587, 0.381, 0.0582], ["O", 0.7079, 0.6702, 0.0222], ["Ta", 0.1056, 0.7582, 0.0598], ["Ta", 0.2294, 0.4946, 0.3639], ["O", 0.0981, 0.888, 0.9708], ["O", 0.6038, 0.5684, 0.3672], ["O", 0.7078, 0.7298, 0.2467], ["O", 0.3738, 0.9018, 0.4022], ["O", 0.1457, 0.9245, 0.3881], ["O", 0.2157, 0.0088, 0.5971], ["Ti", 0.4208, 0.0631, 0.3894], ["Ta", 0.5268, 0.5272, 0.506], ["O", 0.1658, 0.5267, 0.548], ["Ta", 0.7541, 0.624, 0.7085], ["Ta", 0.9744, 0.9421, 0.8667], ["Ti", 0.6557, 0.901, 0.727], ["O", 0.6217, 0.0085, 0.8385], ["O", 0.8561, 0.5106, 0.1714], ["Ta", 0.9146, 0.4517, 0.3127], ["O", 0.127, 0.6549, 0.7392], ["O", 0.6873, 0.5522, 0.5785], ["Ti", 0.5568, 0.1662, 0.2074], ["Ta", 0.8702, 0.1813, 0.3108], ["Ta", 0.0478, 0.5294, 0.8376], ["Ta", 0.8119, 0.7794, 0.0849], ["O", 0.4817, 0.6608, 0.5876], ["O", 0.3952, 0.7056, 0.3182], ["O", 0.5907, 0.7789, 0.433], ["O", 0.5039, 0.313, 0.1962], ["O", 0.7035, 0.764, 0.7796], ["O", 0.5117, 0.8651, 0.6793], ["O", 0.0259, 0.7728, 0.5542], ["O", 0.2062, 0.4843, 0.8831], ["O", 0.0616, 0.4156, 0.7181], ["O", 0.9103, 0.8892, 0.7285], ["O", 0.8097, 0.3275, 0.356], ["O", 0.2746, 0.1226, 0.3974], ["O", 0.4904, 0.2256, 0.8346], ["Ta", 0.222, 0.1103, 0.7255], ["Ta", 0.6055, 0.5496, 0.9646], ["O", 0.9693, 0.3943, 0.4848], ["Ti", 0.8064, 0.0835, 0.0794], ["O", 0.092, 0.0425, 0.8008], ["O", 0.9375, 0.3143, 0.1917], ["O", 0.3789, 0.5111, 0.4414], ["O", 0.303, 0.471, 0.2216], ["O", 0.2049, 0.3524, 0.4333], ["O", 0.0565, 0.6353, 0.9698], ["O", 0.9195, 0.0821, 0.1789], ["O", 0.2917, 0.7746, 0.5571], ["O", 0.4205, 0.9286, 0.9565], ["O", 0.9864, 0.0091, 0.5349], ["O", 0.3636, 0.1895, 0.6203], ["O", 0.3452, 0.057, 0.8121], ["O", 0.8414, 0.8405, 0.4042], ["O", 0.8098, 0.2334, 0.0174], ["Ta", 0.2477, 0.8051, 0.344], ["Ta", 0.4908, 0.0745, 0.9038], ["O", 0.7157, 0.1491, 0.2072], ["O", 0.4626, 0.4573, 0.9631], ["O", 0.7353, 0.9587, 0.6007], ["O", 0.2333, 0.2587, 0.8081], ["Ta", 0.5402, 0.6809, 0.2498], ["O", 0.4467, 0.0546, 0.2384], ["Ta", 0.1336, 0.0739, 0.4644], ["Ta", 0.0971, 0.3666, 0.5652], ["O", 0.619, 0.1777, 0.6298], ["Ta", 0.416, 0.7802, 0.0062], ["O", 0.3223, 0.3175, 0.0329], ["O", 0.0726, 0.4896, 0.2998], ["O", 0.5418, 0.1237, 0.0464], ["O", 0.7855, 0.1007, 0.4238], ["Ta", 0.3214, 0.3758, 0.8756], ["O", 0.852, 0.5859, 0.3893], ["O", 0.8786, 0.0442, 0.9322], ["O", 0.4078, 0.4077, 0.7378], ["Ta", 0.1563, 0.6861, 0.5859], ["O", 0.179, 0.6669, 0.395]]}, "structure_after_r2scan": {"lattice_angstrom": [[11.109, -0.026, -0.054], [-0.026, 11.899, -0.058], [-0.054, -0.058, 11.761]], "sites_fractional": [["O", 0.955, 0.756, 0.1601], ["O", 0.4881, 0.6692, 0.9215], ["O", 0.0231, 0.1651, 0.3823], ["O", 0.6545, 0.5368, 0.8156], ["Ti", 0.6518, 0.0851, 0.4966], ["O", 0.7079, 0.433, 0.0191], ["O", 0.9651, 0.4302, 0.9439], ["O", 0.5203, 0.5591, 0.1455], ["O", 0.8979, 0.5916, 0.7621], ["Ti", 0.4111, 0.4078, 0.1282], ["Ta", 0.4946, 0.2732, 0.6689], ["Ta", 0.8951, 0.8856, 0.5626], ["O", 0.1748, 0.82, 0.1859], ["O", 0.2563, 0.7356, 0.0114], ["Ta", 0.7542, 0.7141, 0.405], ["O", 0.5055, 0.7932, 0.1353], ["O", 0.7485, 0.9298, 0.0959], ["Ta", 0.467, 0.8172, 0.5339], ["O", 0.5181, 0.3756, 0.5438], ["O", 0.5232, 0.9797, 0.4924], ["O", 0.7747, 0.7322, 0.5732], ["O", 0.9103, 0.8191, 0.9638], ["O", 0.5512, 0.1475, 0.3737], ["O", 0.1221, 0.2069, 0.5959], ["Ta", 0.8645, 0.3785, 0.0608], ["O", 0.712, 0.6696, 0.018], ["Ta", 0.0829, 0.7737, 0.0431], ["Ta", 0.2306, 0.502, 0.3749], ["O", 0.1124, 0.9014, 0.9526], ["O", 0.6069, 0.5717, 0.3694], ["O", 0.7131, 0.7303, 0.2396], ["O", 0.3656, 0.885, 0.3974], ["O", 0.134, 0.9265, 0.3938], ["O", 0.2205, 0.0147, 0.6033], ["Ti", 0.4193, 0.0429, 0.374], ["Ta", 0.5379, 0.5282, 0.5088], ["O", 0.1526, 0.5315, 0.5488], ["Ta", 0.7455, 0.6231, 0.7074], ["Ta", 0.9743, 0.9494, 0.8637], ["Ti", 0.6766, 0.8978, 0.7273], ["O", 0.6449, 0.0036, 0.834], ["O", 0.8505, 0.5026, 0.1764], ["Ta", 0.9064, 0.4497, 0.3173], ["O", 0.135, 0.6495, 0.7428], ["O", 0.696, 0.5238, 0.5903], ["Ti", 0.5497, 0.1577, 0.2025], ["Ta", 0.874, 0.1844, 0.3063], ["Ta", 0.0462, 0.5321, 0.8387], ["Ta", 0.8028, 0.7833, 0.0936], ["O", 0.5206, 0.67, 0.5888], ["O", 0.3691, 0.6981, 0.2908], ["O", 0.5801, 0.7765, 0.4069], ["O", 0.5023, 0.3031, 0.1933], ["O", 0.6944, 0.7583, 0.7828], ["O", 0.5223, 0.8756, 0.673], ["O", 0.0258, 0.7775, 0.5755], ["O", 0.2111, 0.4918, 0.886], ["O", 0.0592, 0.4207, 0.7181], ["O", 0.883, 0.8924, 0.7347], ["O", 0.8014, 0.3244, 0.3531], ["O", 0.2786, 0.1152, 0.4002], ["O", 0.5251, 0.2096, 0.8204], ["Ta", 0.2222, 0.1192, 0.7284], ["Ta", 0.6065, 0.548, 0.9667], ["O", 0.9645, 0.3893, 0.486], ["Ti", 0.8063, 0.0854, 0.0797], ["O", 0.0801, 0.0533, 0.7917], ["O", 0.9445, 0.3149, 0.1975], ["O", 0.3758, 0.5439, 0.4597], ["O", 0.3111, 0.4657, 0.2394], ["O", 0.2172, 0.3633, 0.4464], ["O", 0.0496, 0.6401, 0.9649], ["O", 0.9263, 0.087, 0.1771], ["O", 0.305, 0.7692, 0.5787], ["O", 0.4441, 0.9166, 0.934], ["O", 0.9826, 0.0114, 0.5458], ["O", 0.3642, 0.1916, 0.6327], ["O", 0.3426, 0.0669, 0.8252], ["O", 0.8541, 0.8406, 0.4055], ["O", 0.8161, 0.2338, 0.0213], ["Ta", 0.2263, 0.8063, 0.3325], ["Ta", 0.5052, 0.0697, 0.8957], ["O", 0.7152, 0.1494, 0.2056], ["O", 0.4638, 0.4491, 0.972], ["O", 0.734, 0.9595, 0.5877], ["O", 0.2259, 0.2645, 0.8118], ["Ta", 0.5278, 0.6802, 0.2493], ["O", 0.4378, 0.0423, 0.2231], ["Ta", 0.1336, 0.0724, 0.4719], ["Ta", 0.0962, 0.367, 0.569], ["O", 0.6289, 0.1829, 0.609], ["Ta", 0.4145, 0.7814, 0.9998], ["O", 0.3097, 0.3231, 0.039], ["O", 0.0711, 0.4895, 0.3087], ["O", 0.5484, 0.1175, 0.0396], ["O", 0.7895, 0.097, 0.413], ["Ta", 0.319, 0.377, 0.8836], ["O", 0.8522, 0.5886, 0.3906], ["O", 0.8782, 0.045, 0.9368], ["O", 0.4195, 0.3966, 0.7526], ["Ta", 0.16, 0.6851, 0.5932], ["O", 0.1686, 0.6762, 0.4038]]}, "run_times": ["r²SCAN and HSE06 on the channel's crystal in our DFT code (8 atoms): 26 s on 16 vCPUs (Intel Xeon).", "melt, quench and vibrations of the glass with PET-MAD, 6 runs (102 atoms): 1,696 to 1,771 s each on 4 vCPUs (AMD EPYC).", "r²SCAN relaxation of the glass in our DFT code, 6 runs (102 atoms): 335 to 1,285 s each on 16 vCPUs (AMD EPYC, Intel Xeon).", "levels of the glass in our DFT code, once with HSE06 and twice with dielectric-dependent PBE0, 6 runs (102 atoms): 290 to 463 s each on 16 vCPUs (AMD EPYC, Intel Xeon).", "melt and quench of the insulator on the channel with PET-MAD, 10 runs (206 atoms): 514 to 910 s each on 16 vCPUs (AMD EPYC, Intel Xeon).", "r²SCAN relaxation of the stack in our DFT code, 10 runs (206 atoms): 145 to 740 s each on 16 vCPUs (AMD EPYC, Intel Xeon)."]}